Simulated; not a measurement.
{"formula": "Sr4Fe3RuO12", "space_group": "P4/mmm", "property": "Mössbauer parameters", "of": {"nucleus": "99Ru"}, "method": {"name": "r²SCAN", "program": "dft", "known_error": "In our tests its isomer shifts missed 11 measured ones by 0.06 mm/s on average, of a range of 1.9."}, "notes": ["The parameters are for atoms at rest. Velocities are for the γ ray of 89.4 keV. They are calculated without the U, on the structure and in the magnetic order that r²SCAN+U gave. The coupling is eQVzz, for the excited level's tabulated quadrupole moment Q of +231 mb (Stone, IAEA, INDC(NDS)-0833, 2021).", "The hyperfine field rests on the calculated magnetic order, leaves out its orbital and dipolar parts, which can be as large, and isn't given as a value. In our tests on two oxides, with parallel spins, it was 0.9 and 2.9 times the measured one.", "The isomer shift is against Ru metal, from the density at the nucleus by a straight line that is fitted to the measured shifts of 11 sites. Four of those are complex ions, which we calculated in salts of our own choice. We haven't compared this nucleus's calculated couplings with measured ones.", "The gradients are those of the magnetic state, whose order, uneven filling of the orbitals or slight distortion can give a site a gradient or an asymmetry that the structure's symmetry forbids.", "The gradient at Ru depends on how its open d shell is filled, which spin–orbit coupling, left out here, can change. In our tests on four salts of Fe with nearly degenerate d orbitals, the splittings were mostly 1.6 to 3 times too large.", "The remaining notes are on the crystal's structure and ground state.", "r²SCAN+U can choose the wrong magnetic order, or give one to a crystal that really has none."], "caution": "The crystal's structure or ground state is in some doubt; see the notes after the results.", "values": {"sites": {"Ru": {"isomer_shift_mm_per_s": 0.11, "quadrupole_coupling_mm_per_s": 0.24, "Vzz_1e21_V_per_m2": 3.1, "asymmetry": 0, "Vzz_axis": "along c (towards a neighbouring O)", "contact_hyperfine_field_T": null}}}, "structure": {"cell": {"a": 5.499, "c": 7.768}, "sites": [["Sr", "4i", 0, 0.5, 0.2433], ["Fe", "1a", 0, 0, 0], ["Fe", "1b", 0, 0, 0.5], ["Fe", "1c", 0.5, 0.5, 0], ["Ru", "1d", 0.5, 0.5, 0.5], ["O", "2g", 0, 0, 0.2429], ["O", "2h", 0.5, 0.5, 0.2512], ["O", "4j", 0.2465, 0.2465, 0], ["O", "4k", 0.2527, 0.2527, 0.5]], "relaxed_in": "r²SCAN+U (U = 2.5 eV on Fe)", "starting_structure": "a guess, made by putting other elements into another crystal's structure, and relaxing or resizing it with learned potentials"}, "ground_state": {"method": "r²SCAN+U", "program": "dft", "energy_above_hull_meV_per_atom": 7, "magnetic_order": "ferrimagnetic"}, "notes_on_the_results": {"notes": ["At Ru the calculation gives a contact hyperfine field of +61.1 T, counted as positive along the crystal's net spin moment.", "By Löwdin's projections, Ru's d orbitals hold 5.97 electrons, and dxy + dx²−y² − (dxz + dyz)/2 − dz² is +0.02, with z along the axis of Vzz. These counts move charge from anions to cations, so they compare only between sites with like neighbours, and to about 0.03 electron. A positive imbalance makes Vzz more positive, but uneven p orbitals, which aren't counted, often outweigh it.", "The remaining notes are on the crystal's structure and ground state.", "The Fe ions lie on a symmetry axis and, by a rough count from the net moment, may have their d level partly filled, and no run started from a Jahn–Teller distortion that alternates from ion to ion. So r²SCAN+U could have missed a gap that needs such a distortion, or an order of the orbitals or charges.", "The electrons with a U may settle in several states, and this is the lowest that a search found in this cell.", "The crystal comes out as a metal with its U, which suits insulators: a U favours moments, and an order of charges or orbitals that would open a gap can be missed.", "The ground state leaves out spin–orbit coupling, which is strong on Ru, and can change or remove the moments, and with them the order and any gap."]}, "run_times": {"this_property": ["r²SCAN single point (20 atoms, 36 k-points, spin-polarised): 27 s on 4 vCPUs (AMD EPYC).", "r²SCAN single point, 2 runs (20 atoms, 392 k-points, spin-polarised): 43 to 55 s each on 16 vCPUs (AMD EPYC).", "r²SCAN single point with electric field gradients, 2 runs (20 atoms, spin-polarised): 37 s (392 k-points) and 52 s (768 k-points) on 16 vCPUs (AMD EPYC).", "Together these used 52 vCPU-minutes."]}}